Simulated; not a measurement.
{"formula": "MnPd3Cu4", "space_group": "Immm", "property": "magnetic moments under pressure", "method": {"name": "r²SCAN, from cells of slightly less and more volume with the shape and atoms relaxed, at 0 K", "program": "dft", "known_error": "In our tests of r²SCAN on three strongly magnetic metals, the net moment's fall with pressure was within 12% of the measured one in two of them, but three times too small in YFe₂, and in 29 crystals whose d ln m/d ln V was 1 or more, another meta-GGA found no magnetic order in half, and typically differed by a factor of two in the rest."}, "notes": ["The remaining notes are on the crystal's structure and ground state.", "r²SCAN can give a metal moments that are too large, or that the real one lacks, and can choose the wrong order."], "structure": {"cell": {"a": 3.67, "b": 3.844, "c": 14.987}, "sites": [["Mn", "2a", 0, 0, 0], ["Pd", "2c", 0.5, 0.5, 0], ["Pd", "4j", 0.5, 0, 0.1323], ["Cu", "4i", 0, 0, 0.2513], ["Cu", "4j", 0.5, 0, 0.3676]], "relaxed_in": "r²SCAN", "starting_structure": "a calculated one from the Alexandria database"}, "values": {"log_moment_slope_with_log_volume": 0.19, "hydrostatic_bulk_modulus_GPa": 161}, "ground_state": {"method": "r²SCAN", "program": "dft", "energy_above_hull_meV_per_atom": 16, "magnetic_order": "antiferromagnetic"}, "notes_on_the_results": {"notes": ["With 2% less and more volume (steps of 0.02 in ln V), and the shape and atoms relaxed, in the same magnetic order, the pressure changes by +3.39 and −3.05 GPa, which is a bulk modulus of 161 GPa. Each 1% of volume changes a by 0.35%, b by 0.32% and c by 0.33%.", "The integral of the spin density's size, which is 0.62 μB per atom, changes by −0.40% when squeezed and by +0.38% when stretched, so d ln m/d ln V is 0.19."]}, "run_times": {"this_property": ["r²SCAN relaxation in a fixed cell, 8 runs (16 atoms, 462 k-points, spin-polarised): from 47 s (1 step) to 1.9 min (3 steps) on 16 vCPUs (Intel Xeon), summing to 11 min."]}}